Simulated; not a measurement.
{"title": "On amorphous ZrF₄, one Zr atom takes 4 C₂H₅ in exchange for the surface's halide", "sort": "ligand exchange", "process": "A model of a step in thermal atomic layer etching. Materials and reagents are varied systematically, so this pair needn't be a known or workable etch.", "surface": "amorphous ZrF₄. The reacting atom is one of the top Zr atoms, chosen for its low coordination. It starts with 6 F as neighbours, of which 1 F is terminal.", "notation": "Each energy is that of its equation's right side less the left, so it's negative where energy is released. What isn't in square brackets is a gas.", "series": [{"series": "On fluorides and fluorinated surfaces, a metal atom takes 4 C₂H₅ in exchange for the surface's halide", "what_changes": "the surface", "here": "amorphous ZrF₄"}, {"series": "On surfaces of ZrF₄, a metal atom takes 4 C₂H₅ in exchange for the surface's halide", "what_changes": "the face or the site", "here": "amorphous ZrF₄"}, {"series": "On amorphous ZrF₄, one Zr atom takes 4 of an anionic ligand in exchange for the surface's halide", "what_changes": "the ligand", "here": "C₂H₅"}, {"series": "On amorphous ZrF₄, one Zr atom takes one C₂H₅ after another", "what_changes": "their number", "here": 4}, {"series": "On fluorides and fluorinated surfaces, a metal atom takes as many C₂H₅ as its valence", "what_changes": "the surface", "here": "amorphous ZrF₄"}], "method": {"slab": "The slab is the lowest of 16 melts that were quenched within about 25 ps by the learned potential PET-MAD with D3(BJ). Both its sides were relaxed in r²SCAN+rVV10 before its lowest atoms were held. For this record DFT relaxed all but the 29 held atoms of the slab's 105 (Zr₂₁F₈₄), in a periodic cell of 11.80 by 11.80 Å at 90° (1.39 nm²) that is 32.5 Å high.", "dft": "Plane-wave PAW DFT in our DFT code, with a cutoff of 570 eV (around which the plane waves fade out), the Γ point alone, Gaussian smearing of 0.02 eV and a dipole correction. Each gas is one molecule in a box, at the same cutoff. Structures were converged on r²SCAN+rVV10's own forces, to 0.03 eV/Å unless a doubt says otherwise, by our optimiser, in which a learned potential only chooses the next point. Each energy is then a single point with a search for lower electronic states, magnetic ones included. The values in HSE06-D3(BJ), rev-vdW-DF2, RPBE and ωB97M-V are such single points on r²SCAN+rVV10's structures, and not those methods' own minima or saddles. RPBE has no dispersion term, so can put a state that dispersion binds, as it does a large adsorbed molecule, far too high.", "search": "Each changed surface was searched with the potential PET-MAD-S 1.6, learned from r²SCAN without spin, with D3(BJ) added, in 432 to 480 relaxations from random starts, short hot dynamics, ligands placed anew and hops of anions. Only forms in which every ligand is whole and bonded to the reacting atom, and no other metal atom has moved by over 1.6 Å, were counted. Those counts include a deeper search, from new starts and with more moves of anions, for the surface with 3 C₂H₅ on its Zr atom and 3 F fewer, the surface with 4 C₂H₅ on its Zr atom and 4 F fewer and the surface without its Zr atom and 4 F. Molecules' shapes and spins were searched with the learned potential OrbMol-v2. DFT relaxed the lowest one or few of each, and its own lowest is given. A lower form may exist."}, "known_errors": ["This sort missed our check against the temperatures at which chlorosilanes and TiCl₄ begin to etch fluoride powders, which tests only an order. Over 17 cases, the energy of an atom's whole removal from one flat face in r²SCAN+rVV10 put 28 of 38 like pairs (74%) in the measured order, where the mark was 75% and chance gives 50%. Those cases rest on seven slabs, and no other ligand or sort of surface was tested.", "Those repeats were made without any deeper search. On halides, slabs with 1.5 to 2.1 times the atoms changed 12 cases' energies by 0.076 eV on average (2.1% of their mean size), and by at most 0.22. VASP, on the same structures and where it found the same total moments, changed 26 cases' energies by 0.035 eV on average (1.3% of their mean size), and by at most 0.18. A finer k-mesh changed 24 cases' energies by 0.007 eV on average (0.2% of their mean size), and by at most 0.08.", "With two or more ligands on the atom, one search alone can miss a far lower form. ", "Molecules and crystals passed our check of the changes between like cases, against measured or tabulated enthalpies, which include the vibrations that these energies lack. r²SCAN+rVV10's mean errors, with their shares of the enthalpies' mean size, were 0.17 eV (5%) for 19 sublimations of halides, 0.10 eV (9%) for 13 gaseous dimers and adducts, 0.31 eV (33%) for 9 gas reactions that each exchange two to four F for Cl (half of it from InF₃ alone) and 0.33 eV (35%) for 4 reactions that form gaseous acetylacetonates. In the first two groups its values mostly lie above the enthalpies. On r²SCAN+rVV10's structures the four shares were 4, 8, 50 and 52% in HSE06-D3(BJ); 11, 10, 39 and 46% in rev-vdW-DF2; 43, 42, 41 and 53% in RPBE; 4, 5, 35 and 24% in ωB97M-V.", "Energies are electronic ones, extrapolated to no smearing, with no zero-point, thermal or entropy terms and no spin–orbit coupling. They hold for this slab and coverage, and the slab's size wasn't varied for this case.", "These are differences between minima. No barrier was calculated, nor any decomposition of the ligands, and each gas is the one written molecule, though some would condense or form larger ones."], "doubts": ["An amorphous surface has many unlike sites, and this is one site of one small model."], "values": [{"quantity": "energy to take up the last ligand from its acid", "definition": "[the surface with 3 C₂H₅ on its Zr atom and 3 F fewer] + C₂H₆ → [the surface with 4 C₂H₅ on its Zr atom and 4 F fewer] + HF", "eV": {"r²SCAN+rVV10": 3.08, "HSE06-D3(BJ)": 2.92, "rev-vdW-DF2": 2.96, "RPBE": 3.34, "ωB97M-V": 3.08}, "agreement": "The 4 methods with dispersion agree on the sign, and span 0.16 eV, or 5% of r²SCAN+rVV10's value. RPBE, without dispersion, has the same sign as r²SCAN+rVV10."}, {"quantity": "energy for the atom to leave with its ligands", "definition": "[the surface with 4 C₂H₅ on its Zr atom and 4 F fewer] → [the surface without its Zr atom and 4 F] + Zr(C₂H₅)₄", "eV": {"r²SCAN+rVV10": 2.4, "HSE06-D3(BJ)": 2.36, "rev-vdW-DF2": 1.95, "ωB97M-V": 2.35}}, {"quantity": "energy for the atom to leave as its plain halide", "definition": "[the starting surface] → [the surface without its Zr atom and 4 F] + ZrF₄", "eV": {"r²SCAN+rVV10": 2.97, "HSE06-D3(BJ)": 2.73, "rev-vdW-DF2": 2.39, "ωB97M-V": 2.97}}, {"quantity": "energy of the whole removal from this site", "definition": "[the starting surface] + 4 C₂H₆ → [the surface without its Zr atom and 4 F] + Zr(C₂H₅)₄ + 4 HF", "eV": {"r²SCAN+rVV10": 13.27, "HSE06-D3(BJ)": 12.58, "rev-vdW-DF2": 12.48, "RPBE": 11.69, "ωB97M-V": 13.16}, "agreement": "The 4 methods with dispersion agree on the sign, and span 0.79 eV, or 6% of r²SCAN+rVV10's value. RPBE, without dispersion, has the same sign as r²SCAN+rVV10."}, {"quantity": "energy to take up the last ligand from another reagent", "definition": "[the surface with 3 C₂H₅ on its Zr atom and 3 F fewer] + Zn(C₂H₅)₂ → [the surface with 4 C₂H₅ on its Zr atom and 4 F fewer] + ZnF(C₂H₅)", "eV": {"r²SCAN+rVV10": 1.76, "HSE06-D3(BJ)": 1.7, "rev-vdW-DF2": 1.7, "RPBE": 2.06, "ωB97M-V": 1.81}, "agreement": "The 4 methods with dispersion agree on the sign, and span 0.11 eV, or 6% of r²SCAN+rVV10's value. RPBE, without dispersion, has the same sign as r²SCAN+rVV10."}, {"quantity": "energy of the whole removal from this site by that reagent", "definition": "[the starting surface] + 4 Zn(C₂H₅)₂ → [the surface without its Zr atom and 4 F] + Zr(C₂H₅)₄ + 4 ZnF(C₂H₅)", "eV": {"r²SCAN+rVV10": 7.99, "HSE06-D3(BJ)": 7.71, "rev-vdW-DF2": 7.41, "RPBE": 6.56, "ωB97M-V": 8.12}, "agreement": "The 4 methods with dispersion agree on the sign, and span 0.71 eV, or 9% of r²SCAN+rVV10's value. RPBE, without dispersion, has the same sign as r²SCAN+rVV10."}], "notes": ["In the search for the surface with 3 C₂H₅ on its Zr atom and 3 F fewer, the learned potential met a form 2.89 eV below its own lowest, in which a ligand broke up or bonded to another atom than a metal's, and which DFT didn't calculate. That potential is unreliable where electrons pass to such a metal: it put a hydride on ZrF₄ 2.2 eV lower with its H moved to an F, which in r²SCAN+rVV10 is 2.7 eV higher.", "With 3 C₂H₅, a form with a ligand on a neighbouring atom may lie lower.", "In the search for the surface with 4 C₂H₅ on its Zr atom and 4 F fewer, the learned potential met a form 2.67 eV below its own lowest, in which a ligand broke up or bonded to another atom than a metal's, and which DFT didn't calculate. That potential is unreliable where electrons pass to such a metal: it put a hydride on ZrF₄ 2.2 eV lower with its H moved to an F, which in r²SCAN+rVV10 is 2.7 eV higher.", "With 4 C₂H₅, a form with a ligand on a neighbouring atom may lie lower.", "With 4 C₂H₅, a ligand is mainly bonded to a neighbouring Zr atom."], "states": {"about": "All of these are r²SCAN+rVV10's, unless a key names another method. An atom's number is its place in the cell, and a bonded neighbour is any atom within about 1.3 times the sum of the covalent radii. A slab's gap and edges are those of the whole thin slab at its k-points, surface states and underside included, so they aren't the material's own. Where a molecule has no bound empty level, its LUMO is a state of its box. The dipole is the whole cell's, and is positive where its positive end is on top. Numbers differ from state to state. Positions are those of the reacting atom, its ligands and their bonded neighbours, or of the atoms around a vacancy, with the vacuum along +z.", "each": [{"state": "the starting surface", "formula": "Zr₂₁F₈₄", "bonded_neighbours_Å": {"Zr91": "F26 1.87, F61 2.02, F31 2.03, F56 2.04, F35 2.05, F71 2.12"}, "bonds_that_tie_it_to_the_surface_Å": {"Zr91": [2.02, 2.03, 2.04, 2.05, 2.12]}, "bader_charges_e": {"Zr91": 2.89}, "gap_eV": {"r²SCAN+rVV10": 5.57, "HSE06-D3(BJ)": 7.06}, "band_edges_from_the_vacuum_eV": {"r²SCAN+rVV10": {"highest_filled": -10.66, "lowest_empty": -5.09}, "HSE06-D3(BJ)": {"highest_filled": -11.84, "lowest_empty": -4.78}}, "dipole_e_Å": -0.31, "positions_Å": "F26 0.28 5.49 17.56; F31 -1.58 5.10 15.17; F35 2.39 5.20 15.39; F56 0.40 7.38 15.39; F61 0.55 3.36 15.47; F71 0.56 5.50 13.59; Zr91 0.37 5.36 15.69"}, {"state": "the surface with 3 C₂H₅ on its Zr atom and 3 F fewer", "formula": "Zr₂₁C₆H₁₅F₈₁", "other_starts_relaxed_by_dft_lie_higher_by_eV": [0.07, 0.19], "bonded_neighbours_Å": {"Zr88": "F30 2.11, F54 2.23, F59 2.26, F68 2.40, C103 2.22, C110 2.22, C117 2.58, C104 2.72, H120 2.32, H119 2.37"}, "bonds_that_tie_it_to_the_surface_Å": {"Zr88": [2.11, 2.23, 2.26, 2.4]}, "ligands'_bonds_to_metal_atoms_Å": ["C₂H₅: C103–Zr88 2.22, C104–Zr88 2.72", "C₂H₅: C110–Zr88 2.22", "C₂H₅: C117–Zr88 2.58, C117–Zr92 2.27"], "rise_from_its_starting_place_Å": 0.35, "bader_charges_e": {"Zr88": 2.41, "C103": -0.38, "C110": -0.4, "C117": -0.49, "sum over the ligands": -1.26}, "gap_eV": {"r²SCAN+rVV10": 1.61, "HSE06-D3(BJ)": 2.53}, "dipole_e_Å": 0.14}, {"state": "the surface with 4 C₂H₅ on its Zr atom and 4 F fewer", "formula": "Zr₂₁C₈H₂₀F₈₀", "bonded_neighbours_Å": {"Zr87": "F30 2.13, F58 2.15, C102 2.22, C109 2.26, C123 2.44, C103 2.70, C124 2.76, H129 2.30, H126 2.32, H106 2.36"}, "bonds_that_tie_it_to_the_surface_Å": {"Zr87": [2.13, 2.15]}, "ligands'_bonds_to_metal_atoms_Å": ["C₂H₅: C102–Zr87 2.22, C103–Zr87 2.70", "C₂H₅: C109–Zr87 2.26", "C₂H₅: C116–Zr87 3.01, C116–Zr91 2.24", "C₂H₅: C123–Zr82 2.34, C123–Zr87 2.44"], "rise_from_its_starting_place_Å": 0.71, "bader_charges_e": {"Zr87": 2.33, "C102": -0.39, "C109": -0.39, "C116": -0.4, "C123": -0.52, "sum over the ligands": -1.72}, "gap_eV": {"r²SCAN+rVV10": 2.04, "HSE06-D3(BJ)": 2.98}, "band_edges_from_the_vacuum_eV": {"r²SCAN+rVV10": {"highest_filled": -6.13, "lowest_empty": -4.09}, "HSE06-D3(BJ)": {"highest_filled": -6.74, "lowest_empty": -3.76}}, "dipole_e_Å": 0.46, "positions_Å": "F30 -1.64 4.83 15.13; F58 0.56 3.34 15.37; Zr82 0.14 9.44 14.50; Zr87 0.05 5.15 16.40; Zr91 4.34 4.29 14.42; C102 0.58 4.04 18.24; C103 -0.51 3.01 17.95; H104 1.57 3.59 18.29; H105 0.39 4.59 19.17; H106 -1.22 3.32 17.15; H107 -0.09 2.06 17.61; H108 -1.17 2.82 18.80; C109 -1.55 6.05 17.73; C110 -2.66 5.27 18.41; H111 -2.02 6.81 17.09; H112 -0.98 6.62 18.48; H113 -2.28 4.65 19.22; H114 -3.19 4.62 17.72; H115 -3.40 5.94 18.85; C116 3.03 5.00 16.10; C117 3.91 5.68 17.14; H118 2.31 5.67 15.62; H119 2.57 4.09 16.49; H120 4.33 6.63 16.77; H121 4.75 5.04 17.41; H122 3.38 5.91 18.07; C123 0.44 7.46 15.72; C124 1.12 7.60 17.06; H125 0.98 6.91 14.95; H126 -0.63 7.27 15.74; H127 2.15 7.94 16.95; H128 0.58 8.29 17.71; H129 1.23 6.66 17.67"}, {"state": "C₂H₆", "formula": "C₂H₆", "bonded_neighbours_Å": {"H1": "C2 1.09"}, "bader_charges_e": {"H1": -0.02, "C2": 0.06}}, {"state": "HF", "formula": "HF", "bonded_neighbours_Å": {"H1": "F2 0.92"}, "bader_charges_e": {"H1": 0.72, "F2": -0.72}}, {"state": "the surface without its Zr atom and 4 F", "formula": "Zr₂₀F₈₀", "other_starts_relaxed_by_dft_lie_higher_by_eV": [0.04, 0.15, 0.18, 0.2], "bonded_neighbours_Å": {"F26": "Zr81 1.88", "F67": "Zr86 2.07, Zr82 2.27", "Zr81": "F26 1.88, F5 2.03, F22 2.06, F23 2.13, F55 2.13, F24 2.14, F15 2.39", "Zr82": "8 F at 1.87 to 2.27", "Zr86": "8 F at 2.04 to 2.71", "F34": "Zr90 1.88", "Zr100": "F20 1.88, F30 1.91, F47 2.07, F39 2.08, F45 2.10, F68 2.21", "Zr91": "F40 1.86, F33 2.06, F15 2.08, F19 2.12, F18 2.14, F1 2.26, F58 2.27"}, "gap_eV": {"r²SCAN+rVV10": 5.75, "HSE06-D3(BJ)": 7.24}, "dipole_e_Å": -0.05, "positions_Å": "F26 10.08 4.78 15.34; F34 16.35 15.96 15.55; F67 12.20 6.80 13.77; Zr81 9.21 3.91 13.92; Zr82 11.97 9.03 14.14; Zr86 11.76 6.28 11.81; Zr91 7.92 8.02 14.15; Zr100 13.15 12.91 14.83"}, {"state": "Zr(C₂H₅)₄", "formula": "ZrC₈H₂₀", "bonded_neighbours_Å": {"Zr1": "C9 2.22, C16 2.22, C23 2.23, C2 2.23"}, "bader_charges_e": {"Zr1": 2.15, "C2": -0.44, "C9": -0.45, "C16": -0.45, "C23": -0.44}, "homo_lumo_gap_eV": {"r²SCAN+rVV10": 4.09, "HSE06-D3(BJ)": 5.08}, "positions_Å": "Zr1 10.22 9.96 9.69; C2 10.23 9.70 7.47; C3 11.42 8.76 7.24; H4 10.33 10.62 6.88; H5 9.30 9.21 7.16; H6 12.38 9.26 7.43; H7 11.47 8.37 6.22; H8 11.40 7.89 7.90; C9 8.77 11.54 10.28; C10 7.38 10.92 10.13; H11 8.90 12.37 9.57; H12 8.92 11.96 11.28; H13 7.25 10.42 9.17; H14 6.57 11.66 10.20; H15 7.18 10.17 10.90; C16 9.57 8.04 10.60; C17 8.69 7.16 9.70; H18 10.47 7.49 10.92; H19 9.03 8.29 11.52; H20 9.22 6.86 8.78; H21 7.78 7.68 9.38; H22 8.37 6.23 10.19; C23 12.27 10.54 10.33; C24 12.64 11.75 9.46; H25 12.26 10.81 11.39; H26 13.01 9.74 10.22; H27 11.90 12.55 9.55; H28 12.70 11.49 8.40; H29 13.60 12.19 9.73"}, {"state": "ZrF₄", "formula": "ZrF₄", "bonded_neighbours_Å": {"Zr1": "F5 1.90, F3 1.90, F2 1.90, F4 1.90"}, "bader_charges_e": {"Zr1": 2.75, "F5": -0.69}}, {"state": "Zn(C₂H₅)₂", "formula": "ZnC₄H₁₀", "bonded_neighbours_Å": {"Zn1": "C2 1.93, C9 1.93"}, "bader_charges_e": {"Zn1": 0.78, "C9": -0.31}}, {"state": "ZnF(C₂H₅)", "formula": "ZnC₂H₅F", "bonded_neighbours_Å": {"Zn1": "F2 1.74, C3 1.90"}, "bader_charges_e": {"Zn1": 0.99, "F2": -0.72, "C3": -0.27}}]}, "run_times": ["r²SCAN+rVV10 relaxation in our DFT code, with the learned potential PET-MAD choosing the steps, 19 runs (100 to 129 atoms): 66 to 995 s each on 16 vCPUs (AMD EPYC, Intel Xeon).", "r²SCAN+rVV10 single point in our DFT code, with a search for lower electronic states, 19 runs (100 to 129 atoms): 83 to 841 s each on 16 vCPUs (AMD EPYC, AMD EPYC 9755, Intel Xeon, Intel Xeon 6975P-C).", "search for low forms with the learned potential PET-MAD and D3(BJ), 12 runs (100 to 129 atoms): 1,545 to 4,433 s each on 16 vCPUs (AMD EPYC, Intel Xeon).", "rev-vdW-DF2 single point in our DFT code, with a search for lower electronic states, 5 runs (100 to 129 atoms): 84 to 153 s each on 16 vCPUs (AMD EPYC, Intel Xeon, Intel Xeon 6975P-C).", "RPBE single point in our DFT code, with a search for lower electronic states, 5 runs (100 to 129 atoms): 38 to 93 s each on 16 vCPUs (AMD EPYC, Intel Xeon).", "HSE06-D3(BJ) single point in our DFT code, with a search for lower electronic states, 5 runs (100 to 129 atoms): 17 to 32 s each on one H100.", "ωB97M-V single point in our DFT code, with a search for lower electronic states, 5 runs (100 to 129 atoms): 43 to 83 s each on one H100.", "search for a molecule's low forms with the learned potential OrbMol-v2, 6 runs (2 to 29 atoms): 11 to 229 s each on 8 vCPUs (AMD EPYC, Intel Xeon).", "r²SCAN+rVV10 relaxation of a molecule in our DFT code, with the learned potential OrbMol-v2 choosing the steps, 6 runs (2 to 29 atoms): 12 to 119 s each on 16 vCPUs (AMD EPYC).", "r²SCAN+rVV10 single point of a molecule in our DFT code, with a search for lower electronic states, 5 runs (2 to 15 atoms): 32 to 51 s each on 8 vCPUs (AMD EPYC).", "rev-vdW-DF2 single point of a molecule in our DFT code, with a search for lower electronic states, 5 runs (2 to 15 atoms): 18 to 36 s each on 8 vCPUs (AMD EPYC).", "RPBE single point of a molecule in our DFT code, with a search for lower electronic states, 5 runs (2 to 15 atoms): 9 to 18 s each on 8 vCPUs (AMD EPYC).", "HSE06-D3(BJ) single point of a molecule in our DFT code, with a search for lower electronic states, 2 runs (2 to 8 atoms): 19 to 24 s each on 8 vCPUs (AMD EPYC).", "ωB97M-V single point of a molecule in our DFT code, with a search for lower electronic states, 2 runs (2 to 8 atoms): 65 to 66 s each on 8 vCPUs (AMD EPYC).", "r²SCAN+rVV10 single point of a molecule in our DFT code, with a search for lower electronic states (29 atoms): 80 s on 16 vCPUs (AMD EPYC).", "rev-vdW-DF2 single point of a molecule in our DFT code, with a search for lower electronic states (29 atoms): 58 s on 16 vCPUs (Intel Xeon).", "RPBE single point of a molecule in our DFT code, with a search for lower electronic states (29 atoms): 38 s on 16 vCPUs (AMD EPYC).", "HSE06-D3(BJ) single point of a molecule in our DFT code, with a search for lower electronic states (29 atoms): 106 s on 16 vCPUs (AMD EPYC).", "ωB97M-V single point of a molecule in our DFT code, with a search for lower electronic states (29 atoms): 311 s on 16 vCPUs (AMD EPYC).", "HSE06-D3(BJ) single point of a molecule in our DFT code, with a search for lower electronic states, 3 runs (5 to 15 atoms): 10 to 13 s each on one H200.", "ωB97M-V single point of a molecule in our DFT code, with a search for lower electronic states, 3 runs (5 to 15 atoms): 14 to 20 s each on one H200."]}